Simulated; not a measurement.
{"film": "amorphous Ga₂O₃", "atoms_in_a_cell": {"Ga": 72, "O": 108}, "method": "Plane-wave PAW calculations in our DFT code, on periodic amorphous cells of about 72 metal atoms, which a learned potential quenched and r²SCAN relaxed. The other methods are single points there, and the nuclei are at rest. DD-PBE0 has 1/ε∞ of exact exchange, and HISS is a double range-separated hybrid. DD-RSH-CAM has Thomas and Fermi's range here, counting the d shells, which isn't fitted to ε(q) as the published method's is. In the gaps that share is 0.307 and that range 1.3 Å⁻¹, while for ε∞ DD-PBE0's share is 1.11 over r²SCAN's ε∞ of the cell. The structures are from the one k-point (¼, ¼, ¼), and the levels and masses from a 2×2×2 mesh that includes Γ. Permittivities are by perturbation theory, with the field on a shifted 2×2×2 mesh. The middle of the smooth cutoff is at 540 eV, or 510 in the hybrids and 570 in TASK, and the ageing's trials were at 330.", "film's_making": "The film is modelled by 8 cubic, periodic and stoichiometric cells of 180 atoms, with no surface and no hydrogen of their own. A learned potential cooled each from a melt, at 10 K/ps from 1,900 to 700 K, at no pressure. r²SCAN relaxed the cells to zero pressure, though a cube keeps a shear stress of about 1 GPa, and aged them: it put a vacancy (neutral, and +2) or a proton at each O, or a hydride beside each metal atom, relaxed, undid that and relaxed again, and kept any form that was over 0.04 eV lower with no O–O or metal–metal bond. A wider search can still find lower ones. A sputtered or ALD film isn't made so, and its structure may differ.", "definitions": "The gap is from the highest filled level to the lowest empty one. The former is a localised tail state, so it isn't a Tauc gap. An edge's zero is the electrostatic potential within 0.5 Å of the O nuclei, less the free atom's, as a mean. It depends on the PAW datasets, so only changes between films in one method mean anything. Those aren't band offsets, since the zero moves with O's neighbours, as a core level does. The mass is the mean of three at the conduction band's minimum, with no carriers. The ions' part is harmonic and at fixed strain, and one soft mode can raise it greatly, so a film's is its cells' median. A metal atom is bonded to each O within 2.65 Å for In, 2.4 for Ga and 2.5 for Zn. The number of atoms that a state is spread over is the inverse of the sum of their shares' squares. Bragg strength is the mean of the three largest |⟨exp(ik·r)⟩|², and crystal-like atoms are counted by Steinhardt's q₆, each for the more ordered of the cations and the anions. A cell that passed 0.35 or 25% was dropped.", "known_errors": "In one cell of InGaZnO₄, Γ alone gave gaps within 0.05 eV (1.1%) of this mesh's in r²SCAN, TASK, HSE06, PBE0, DD-RSH-CAM and G₀W₀, and finer meshes raised r²SCAN's ε∞ by 0.4%. G₀W₀'s gap there, at Γ, was 21% wider from HSE06 than from r²SCAN. Before any ageing, eight cells of InGaZnO₄ that were three times as large had mean gaps at Γ 11 ± 4% narrower in r²SCAN and 7 ± 2% in HSE06 than eight of this size (with standard errors). So the gap isn't converged in size, probably since a larger cell holds a deeper tail state. In r²SCAN those cells were 1.3 ± 0.8% denser, and their mean bonds 0.1 to 0.2% longer. For ten cells drawn at random across the films, r²SCAN in VASP (at 600 eV, with its own PAW datasets) gave gaps at Γ 1.2 to 2.7% narrower than our DFT code's, and pressures of 0.8 to 1.1 GPa, which our DFT code's stiffnesses turn into 0.8 to 1.2% more volume. With harder datasets, at 750 eV and Γ alone, one of them had −0.6 GPa.", "lab_check": "Against measured films, r²SCAN's densities of InGaZnO₄, In₂O₃ and Ga₂O₃ were 2.3% off and the peaks of six bond lengths 0.9% (root mean squares), within our bars of 5 and 2%. Ten measured gaps, of eight compositions from In:Ga:Zn 1:0:1 to Ga₂O₃, were compared with the nearest of ours. On average HSE06's were 21% too narrow, which misses our bar of 15%, r²SCAN's 56%, TASK's 25% and those of G₀W₀ on r²SCAN 6%, while HISS's were 8% too wide, DD-PBE0's 9% and DD-RSH-CAM's 34%. A measured gap is an extrapolated onset, which leaves out the tail states that set these. HSE06's changes with composition were off by 18% of the measured changes (0.14 eV), within our bar of 50%. With no bar set, for InGaZnO₄ and Ga₂O₃ the root of DD-PBE0's ε∞ was 3 to 5% under the refractive index at 620 to 980 nm, and that ε∞ with the ions' part was 1 and 10% over the static permittivity. The masses and edges weren't checked.", "cell": 8, "structure_in_r²SCAN": {"cube's_side_Å": 12.9577, "positions_Å": ["Ga 1.417 8.736 1.526", "Ga 3.208 12.863 4.239", "Ga 9.415 4.893 4.169", "Ga 2.385 6.464 3.751", "Ga 12.540 2.545 10.462", "Ga 0.447 7.341 7.455", "Ga 8.158 4.293 11.237", "Ga 7.601 12.172 10.652", "Ga 5.438 11.249 2.375", "Ga 0.550 1.362 3.267", "Ga 2.408 0.594 11.265", "Ga 7.943 12.348 8.000", "Ga 0.520 3.989 7.623", "Ga 11.900 8.440 12.404", "Ga 5.781 1.258 3.249", "Ga 4.419 11.001 6.654", "Ga 1.624 3.745 12.097", "Ga 10.143 9.914 6.805", "Ga 3.980 5.471 6.122", "Ga 11.284 12.313 8.440", "Ga 5.515 1.025 6.353", "Ga 6.248 3.800 0.873", "Ga 5.449 1.503 9.596", "Ga 3.689 10.302 9.650", "Ga 11.015 2.664 7.215", "Ga 5.381 7.666 9.677", "Ga 9.028 4.714 8.077", "Ga 8.252 9.154 9.259", "Ga 6.141 6.701 12.801", "Ga 9.574 4.713 0.939", "Ga 8.069 11.890 0.370", "Ga 4.306 8.314 1.908", "Ga 1.621 4.276 1.954", "Ga 8.756 8.674 12.396", "Ga 10.354 9.593 2.148", "Ga 9.421 1.656 9.803", "Ga 10.717 7.608 9.497", "Ga 6.138 4.714 8.703", "Ga 2.688 6.565 12.566", "Ga 8.257 2.094 5.170", "Ga 10.967 12.606 11.523", "Ga 8.759 7.987 4.603", "Ga 3.152 8.100 7.086", "Ga 11.520 5.355 12.040", "Ga 2.936 9.693 4.166", "Ga 8.102 12.181 3.262", "Ga 2.747 5.650 9.511", "Ga 10.604 12.488 1.894", "Ga 0.971 8.367 10.225", "Ga 6.281 8.215 6.904", "Ga 3.945 2.087 0.694", "Ga 4.819 4.464 11.325", "Ga 11.008 6.057 6.607", "Ga 11.420 2.988 2.323", "Ga 7.280 10.701 5.796", "Ga 2.454 12.827 8.087", "Ga 3.346 3.048 4.348", "Ga 8.021 7.106 2.091", "Ga 3.343 2.971 7.523", "Ga 0.711 11.230 10.564", "Ga 11.822 8.656 4.682", "Ga 4.819 12.295 12.176", "Ga 0.457 10.507 6.596", "Ga 5.672 5.954 3.355", "Ga 5.754 9.617 12.443", "Ga 0.400 11.180 3.292", "Ga 10.897 0.746 4.530", "Ga 0.410 1.047 6.542", "Ga 6.562 4.111 5.904", "Ga 12.355 6.660 2.047", "Ga 9.094 2.071 0.134", "Ga 0.523 11.986 0.673", "O 10.766 3.806 3.744", "O 2.039 6.996 10.863", "O 9.667 5.004 12.027", "O 4.151 8.741 8.808", "O 11.667 8.116 2.952", "O 12.562 7.940 9.045", "O 9.169 0.497 0.951", "O 2.327 2.925 0.736", "O 8.971 8.537 2.811", "O 1.874 9.962 9.822", "O 8.032 7.169 0.252", "O 1.663 12.711 9.723", "O 3.503 0.449 0.019", "O 10.205 6.217 8.372", "O 6.918 11.004 4.051", "O 10.138 9.322 5.076", "O 10.569 3.077 0.719", "O 11.621 10.955 2.544", "O 9.073 5.609 2.427", "O 5.273 2.475 1.997", "O 3.558 9.552 5.869", "O 11.956 7.697 6.221", "O 11.842 0.847 7.610", "O 2.296 1.504 4.002", "O 8.573 2.418 11.306", "O 6.893 12.312 1.837", "O 4.872 4.277 7.344", "O 12.721 4.078 11.557", "O 9.547 12.943 8.860", "O 1.256 2.068 11.213", "O 12.772 2.855 6.322", "O 5.044 3.095 12.579", "O 0.834 5.870 2.876", "O 5.969 8.061 11.351", "O 0.038 9.507 11.437", "O 9.197 12.152 11.605", "O 6.709 12.583 6.650", "O 12.810 5.606 7.143", "O 5.279 4.925 4.815", "O 11.677 10.857 7.325", "O 2.912 8.128 0.655", "O 9.934 1.670 5.767", "O 4.829 7.130 6.787", "O 12.952 10.124 4.822", "O 8.038 3.421 0.849", "O 11.401 1.158 2.728", "O 12.731 0.523 4.824", "O 6.639 4.999 12.006", "O 1.345 8.963 7.069", "O 9.213 11.094 1.708", "O 4.396 9.798 3.012", "O 2.175 4.119 8.469", "O 6.658 12.651 12.128", "O 12.248 3.281 8.844", "O 0.305 3.029 2.490", "O 5.938 10.073 6.926", "O 4.410 5.997 12.483", "O 1.553 5.290 0.321", "O 4.744 10.678 11.085", "O 7.618 10.898 9.324", "O 10.226 4.342 6.587", "O 7.111 0.596 9.422", "O 11.709 12.385 0.227", "O 2.961 4.445 3.218", "O 7.343 5.129 7.216", "O 0.790 12.813 2.286", "O 4.111 6.901 3.056", "O 6.185 5.475 1.650", "O 1.077 10.468 1.602", "O 2.945 4.430 10.956", "O 7.704 8.721 5.886", "O 1.184 12.143 6.890", "O 4.814 5.883 9.615", "O 9.531 2.857 8.469", "O 6.919 7.995 8.655", "O 11.911 11.771 10.130", "O 8.813 11.193 6.745", "O 3.779 11.549 8.283", "O 6.916 2.337 6.444", "O 2.876 3.829 5.915", "O 0.126 7.753 0.694", "O 1.918 8.387 3.321", "O 9.808 12.443 3.826", "O 7.590 10.116 12.491", "O 4.873 1.996 4.750", "O 11.076 1.405 10.809", "O 9.213 8.368 10.643", "O 7.477 0.994 3.890", "O 1.386 12.093 12.070", "O 11.403 5.561 0.952", "O 4.585 1.557 7.913", "O 4.252 0.526 10.606", "O 7.941 3.851 4.587", "O 7.104 7.052 3.702", "O 4.938 10.912 0.594", "O 9.735 6.460 5.107", "O 2.202 6.874 8.211", "O 5.575 3.330 9.902", "O 2.160 11.362 4.095", "O 4.147 12.608 5.818", "O 11.517 7.024 11.254", "O 4.581 12.794 3.006", "O 2.058 1.522 7.365", "O 7.866 4.873 9.565", "O 2.634 6.644 5.554", "O 10.393 8.987 0.319", "O 9.823 8.938 8.309", "O 5.798 8.276 0.924"], "greatest_shear_stress_from_being_held_cubic_GPa": 2.2}, "network_in_r²SCAN": {"percent_of_atoms_by_their_number_of_bonds": {"Ga": {"4": 53, "5": 39, "6": 8}, "O": {"2": 1, "3": 94, "4": 5}}, "bonds'_quartiles_Å": {"Ga–O": [1.851, 1.886, 1.943]}, "percent_of_linked_polyhedra_that_share": {"a corner": 85, "an edge": 15, "a face": 0}, "radius_of_a_cell's_widest_void_to_the_nuclei_Å": 2.5, "Bragg_strength": 0.15, "percent_of_crystal-like_atoms": 1, "mean_Bader_charges_e": {"Ga": 1.98, "O": -1.32}}, "edge_states_in_HSE06": {"highest_filled": {"atoms_that_it_is_spread_over": 5, "percent_on": {"Ga": 5, "O": 95}}, "lowest_empty": {"atoms_that_it_is_spread_over": 168, "percent_on": {"Ga": 46, "O": 54}}}, "warnings_on_these_values": ["permittivities: soft_polar_mode"], "values": {"gap, in eV": {"r²SCAN": 2.52, "TASK": 3.75, "HSE06": 3.67, "HISS": 4.71, "DD-PBE0": 4.97, "DD-RSH-CAM": 5.72, "G₀W₀ on r²SCAN": 4.44}, "valence edge against a reference at the O atoms, in eV": {"r²SCAN": -10.31, "TASK": -10.85, "HSE06": -11.1, "HISS": -12.16, "DD-PBE0": -11.93, "DD-RSH-CAM": -12.66}, "conduction edge against a reference at the O atoms, in eV": {"r²SCAN": -7.79, "TASK": -7.1, "HSE06": -7.43, "HISS": -7.45, "DD-PBE0": -6.96, "DD-RSH-CAM": -6.94}, "electron's effective mass, in m₀": {"r²SCAN": 0.289, "TASK": 0.338, "HSE06": 0.303}, "optical permittivity ε∞": {"r²SCAN": 3.49, "DD-PBE0": 3.19}, "ions' part of the static permittivity": {"r²SCAN": 6.5}, "density, in g/cm³": {"r²SCAN": 5.15}, "mean Ga–O bond, in Å": {"r²SCAN": 1.906}, "mean number of bonds of Ga": {"r²SCAN": 4.56}, "mean number of bonds of O": {"r²SCAN": 3.04}}, "ageing_in_r²SCAN": {"trials": 396, "of_which_lowered_the_cell": 0, "lower_forms_taken": 0, "each_cell's_fall_in_energy_eV": [0.0], "like_trials_afterwards_at_random_sites": 24, "falls_of_over_0.04_eV_in_those": []}, "note_on_the_runs": "A run of the ageing, or of its test, holds dozens to hundreds of relaxations, of which only the longest gives the steps and atoms below. A figure in a warning there is one run's.", "run_times": ["anneals by molecular dynamics, and relaxations with a learned potential, and not DFT, 7 runs (180 atoms): 141 to 1,113 s each on one shared H100.", "r²SCAN relaxation of the atoms and the volume, in our DFT code (180 atoms): 10 s on one H200.", "r²SCAN relaxations that age the cell, in our DFT code (181 atoms): 1,210 s on one H200.", "permittivities by perturbation theory, in r²SCAN and then DD-PBE0, in our DFT code (180 atoms): 185 s on one H200.", "single points in r²SCAN, TASK, HSE06, HISS, DD-PBE0, DD-RSH-CAM, with the search for lower states, in our DFT code (180 atoms): 189 s on one H200.", "G₀W₀ on r²SCAN, in our DFT code (180 atoms): 49 s on one H200.", "effective masses by perturbation theory, in r²SCAN, TASK and HSE06, in our DFT code (180 atoms): 26 s on one H200.", "r²SCAN relaxations that test the cell's ageing, in our DFT code (179 atoms): 87 s on one H200."]}